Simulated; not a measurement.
{"formula": "TlAgTe2", "space_group": "I-4m2", "property": "relaxed structure and ground state", "method": {"name": "rVV10", "program": "VASP 6.6.1", "in_general": "The crystal is relaxed with density functional theory in VASP, a plane-wave PAW code, using rVV10, a nonlocal van der Waals functional, with spin. DFT starts from a learned potential's guess (PET-MAD or PET-OMat) where that lies near the starting structure, and from the starting structure too where the guess goes far. A few collinear magnetic orders are tried wherever a moment survives, and the relaxation keeps the starting symmetry unless such an order lowers it. All this is at 0 K, for perfectly ordered crystals, without zero-point energy, spin–orbit coupling or a Hubbard U. VASP gives the energies, forces and stresses, and our own optimiser moves the atoms and the cell, with the stress corrected for the finite cutoff."}, "caution": "Some of these results are doubtful; see the notes after them.", "values": {"volume_Å3_per_atom": 30.94, "density_g_per_cm3": 7.61, "formation_energy_eV_per_atom": -0.016, "band_gap_eV": 0.0, "magnetic_order": "none"}, "structure": {"cell": {"a": 3.601, "c": 19.085}, "sites": [["Tl", "2a", 0, 0, 0], ["Ag", "2c", 0, 0.5, 0.25], ["Te", "4e", 0, 0, 0.3655]], "relaxed_in": "rVV10", "starting_structure": "a calculated one from the Materials Project", "before_relaxation": {"space_group": "I-4m2", "cell": {"a": 3.569, "c": 19.01}, "sites": [["Tl", "2a", 0, 0, 0], ["Ag", "2c", 0, 0.5, 0.25], ["Te", "4e", 0, 0, 0.3653]]}}, "notes_on_the_results": {"notes": ["Relaxed TlAgTe₂: space group I-4m2, 4 atoms in the primitive cell, 30.94 Å³ per atom, 7.61 g/cm³", "Neighbours: Tl has 4 Tl at 3.60 Å and 8 Te at 3.62 Å [distorted TlTe₈ cube]. Ag has 4 Te at 2.85 Å and 4 Ag at 3.60 Å. Te has 2 Ag at 2.85 Å (78° apart) and 4 Tl at 3.62 Å.", "Formation energy: −0.016 eV per atom, from hcp Tl (space group P6_3/mmc), fcc Ag (space group Fm-3m) and trigonal Te (space group P3_121).", "Magnetism: no moments. No lower state came from starting with parallel spins.", "Band gap (rVV10): none, so it is a metal. The density of states at the Fermi level, averaged over about 0.1 eV, is 0.43 per eV per atom."], "on_the_method": {"caveats": ["This structure dates from 1964 and is doubtful: its published cell changes greatly when it is relaxed."]}}, "run_times": {"this_calculation": ["The learned potential PET-MAD, first guess at the structure, which DFT may not use (4 atoms): 10 s on 4 vCPUs (AMD EPYC).", "VASP, rVV10 single point, 3 runs (4 atoms, light settings): from 19 s (243 k-points) to 37 s (243 k-points, spin-polarised) on 16 vCPUs (AMD EPYC), summing to 78 s.", "The learned potential PET-OMat, finite-difference Hessian to precondition DFT's relaxation, 2 runs (4 atoms): 7 to 8 s each on 4 vCPUs (AMD EPYC).", "VASP, rVV10 relaxation, 2 runs (4 atoms): 2.1 min (144 k-points, 6 steps) and 2.5 min (1,125 k-points, 3 steps) on 16 vCPUs (AMD EPYC).", "VASP, rVV10 single point with band energies (4 atoms, 400 k-points, bands at 127 k-points): 63 s on 16 vCPUs (AMD EPYC).", "Together these used 1.9 vCPU-hours."]}}